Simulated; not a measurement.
{"formula": "GdScO3", "space_group": "Imma", "property": "magnetic ground state among collinear orders", "method": {"name": "r²SCAN", "program": "dft", "known_error": "On compounds whose moments are Gd's in our tests, it told rightly whether a magnet has a net moment or is an antiferromagnet in 74 of 88, and gave a net moment to 14 of the 68 antiferromagnets. Its competing phases and elements may have used any of our builds. Put on one zero, their energies agreed within 0.13 meV per atom in nine of ten, but about one magnetic run in fifty ended in another state."}, "notes": ["The moments are spins alone, and a site's is that within a sphere whose radius is about 0.4 of its atom's shortest bond.", "The gap in r²SCAN is typically 20 to 30% too narrow, by our tests."], "caution": "Some of these results are doubtful; see the notes after them.", "values": {"magnetic_order": "antiferromagnetic", "kind_of_order_is_decided_in_this_method": true, "net_moment_μB_per_formula_unit": 0.0, "site_moments_μB": {"Gd": [6.84, -6.84]}, "list_of_orders": [{"order": "the ground state's order (spins opposed in all of the Gd–Gd pairs at 3.73 Å, all at 4.06 Å and none at 5.62 Å)", "energy_meV_per_magnetic_atom": -1.6}, {"order": "spins opposed in all of the Gd–Gd pairs at 3.73 Å, half at 4.06 Å and none at 5.62 Å", "energy_meV_per_magnetic_atom": -1.3}, {"order": "spins opposed in all of the Gd–Gd pairs at 3.73 Å, none at 4.06 Å and none at 5.62 Å", "energy_meV_per_magnetic_atom": -1.2}, {"order": "spins opposed in half of the Gd–Gd pairs at 3.73 Å, half at 4.06 Å and all at 5.62 Å", "energy_meV_per_magnetic_atom": -0.7}, {"order": "parallel spins", "energy_meV_per_magnetic_atom": 0}]}, "structure": {"cell": {"a": 5.622, "b": 8.094, "c": 5.574}, "sites": [["Gd", "4e", 0, 0.25, 0.4702], ["Sc", "4a", 0, 0, 0], ["O", "4e", 0, 0.25, 0.8724], ["O", "8g", 0.25, 0.0737, 0.25]], "relaxed_in": "r²SCAN", "starting_structure": "a calculated one from the Open Quantum Materials Database"}, "ground_state": {"method": "r²SCAN", "program": "dft", "energy_above_hull_meV_per_atom": 54}, "notes_on_the_results": {"notes": ["By their coarse meshes of k-points, the list's energies can be several meV off.", "The crystal lies 54 meV per atom above another structure of this formula, a measured one (COD 1539552) in space group Pnma.", "Spins are opposed in all of the Gd–Gd pairs at 3.73 Å and in all at 4.06 Å. The spins form alternating (110) layers, 2.3 Å apart. The pairs that O bridges at over 140° are Gd–O–Gd at 5.62 Å (145°), all parallel.", "This is the lowest state found from nine collinear starts. The list's distances and energies, per Gd, are from rougher runs with fewer k-points, on the structure relaxed from parallel spins. With the full k-points, and relaxed only where that promised a gain, this state lies 1.6 meV per Gd below parallel spins. Relaxing this order promised next to no gain, so its structure is the one to which the parallel start relaxed. The list leaves out further states, from −0.7 up."]}}